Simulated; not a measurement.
{"formula": "PdO", "space_group": "P4_2/mmc", "property": "Bader charges", "method": {"name": "r²SCAN, with Bader's analysis of the density", "program": "our DFT code", "known_error": "In our tests on over 100 crystals, our DFT code's and VASP's mean charges of an element differed by 0.01 e in the median, and by about 0.3 e at most, in perchlorates, where our DFT code's match a calculation with all the electrons."}, "notes": ["A Bader charge is not an oxidation state: in a salt it's usually smaller, and in an alloy it also counts how the atoms share the space.", "Our own script averages the atoms' charges, and gives any maximum of the density on a bond between two like atoms of a non-metal or metalloid to those atoms.", "Electrons between the atoms, as in an electride, count as an atom's unless the density has a maximum there."], "caution": "The crystal's structure or ground state is in some doubt; see the notes after the results.", "values": {"mean_charges_e": {"Pd": 0.9, "O": -0.9}, "mean_basin_volumes_Å3": {"Pd": 15.3, "O": 9.7}}, "structure": {"cell": {"a": 3.054, "c": 5.365}, "sites": [["Pd", "2c", 0, 0.5, 0], ["O", "2e", 0, 0, 0.25]], "relaxed_in": "r²SCAN", "starting_structure": "a measured one from the Crystallography Open Database"}, "ground_state": {"method": "r²SCAN", "program": "our DFT code", "energy_above_hull_meV_per_atom": 0, "magnetic_order": "none"}, "notes_on_the_results": {"notes": ["The remaining notes are on the crystal's structure and ground state.", "The ground state's bands, in r²SCAN, touch or overlap only slightly, and that functional can close a real gap."]}, "run_times": {"this_property": ["Our DFT code, r²SCAN single point with Bader charges (4 atoms, 4,096 k-points): 6 s on 4 vCPUs (AMD EPYC)."]}}